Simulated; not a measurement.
{"formula": "La2SbP", "space_group": "R-3m", "property": "Bader charges", "method": {"name": "r²SCAN+rVV10, with Bader's analysis of the density", "program": "our DFT code", "known_error": "In our tests on over 100 crystals, our DFT code's and VASP's mean charges of an element differed by 0.01 e in the median, and by about 0.3 e at most, in perchlorates, where our DFT code's match a calculation with all the electrons."}, "notes": ["A Bader charge is not an oxidation state: in a salt it's usually smaller, and in an alloy it also counts how the atoms share the space.", "Our own script averages the atoms' charges, and gives any maximum of the density on a bond between two like atoms of a non-metal or metalloid to those atoms.", "Electrons between the atoms, as in an electride, count as an atom's unless the density has a maximum there.", "The values leave out spin–orbit coupling."], "structure": {"cell": {"a": 4.428, "c": 21.939}, "sites": [["La", "6c", 0, 0, 0.2433], ["Sb", "3a", 0, 0, 0], ["P", "3b", 0, 0, 0.5]], "relaxed_in": "r²SCAN+rVV10", "starting_structure": "a calculated one from the Alexandria database"}, "values": {"mean_charges_e": {"La": 1.65, "Sb": -1.55, "P": -1.75}, "mean_basin_volumes_Å3": {"La": 23.4, "Sb": 42.8, "P": 34.5}}, "ground_state": {"method": "r²SCAN+rVV10", "program": "our DFT code", "energy_above_hull_meV_per_atom": 30, "magnetic_order": "none"}, "repeats": [{"of": "Bader's analysis", "report": ["The program critic2 divided VASP's r²SCAN+rVV10 density of our DFT code's structure among the atoms by Bader's method.", "Bader charges, in e, as each element's mean: La +1.63, Sb −1.53 and P −1.73."]}], "run_times": {"this_property": ["Our DFT code, r²SCAN+rVV10 single point with Bader charges (4 atoms, 1,728 k-points): 20 s on 4 vCPUs (AMD EPYC)."]}}